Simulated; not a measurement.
{"molecule": "TMDSO", "what": "How 1,1,3,3-tetramethyldisiloxane ionises, takes up an electron and breaks into ions, in the gas", "formula": "C4H14OSi2", "smiles": "C[SiH](C)O[SiH](C)C", "about": "Each species is calculated as one molecule in vacuum, in its lowest form found. Molecules are chosen to fill series, and some have never been made.", "series": ["The ions of siloxanes, in the gas", "Ions by the loss of H from siloxanes, in the gas", "Ions by the loss of CH3 from siloxanes, in the gas"], "method": {"program": "PySCF 2.15.1, with density fitting. Our own code converges most of its orbitals, by direct minimisation, moves the atoms, and does some of its sums in a faster order.", "structures": "Relaxed in ωB97X-D3(BJ) and def2-TZVP (def2-SVP on C and H past 12 atoms), with core potentials beyond Kr, and with diffuse s and p functions for an anion. Differences of its forces gave the harmonic vibrations. Hirshfeld's charges and spins rest on spherical, spin-restricted Hartree–Fock atoms in their ground configurations, with fractional fillings.", "search": "A neutral's shapes, conformers and spins were searched with the learned potential OrbMol-v2, and then with DFT. Each ion was relaxed in its likely spins, first in def2-SVP, from the neutral's structure, from forms that the potential proposed and, with up to 8 atoms, from stretched and bent ones. It's the lowest form that any start reached, even if its bonds changed. Other isomers weren't searched for, and may lie lower. For CH3SiHOSiH(CH3)2⁺, a low form with other bonds that the search had passed over was then tried in ωB97M-V. Whatever its spin, such a further form is given only if, with the shared terms, it's over 0.05 eV below the first in ωB97M-V, and below it in another functional too.", "energies": "Differences of single points on those structures, with all electrons and scalar relativity (X2C), in x2c-TZVPPall with diffuse s, p and d functions (on H, x2c-TZVPall with a diffuse s). Each electronic state is the lowest found in ωB97X-D3(BJ), and the other methods start from it. Open shells are unrestricted, and so is a singlet where that was found to lower it. The main method is ωB97M-V, whose VV10 term is added after convergence, and B2GP-PLYP is a double hybrid. Each species has the spin that is lowest in ωB97M-V, unless all three other functionals put another lower. PBE0, and r²SCAN more so, tend to spread a hole or an extra electron too widely, which makes such ions too stable. An anion counts only if it holds its electron, in ωB97M-V and at its own structure, since the energy of one that doesn't depends on the basis.", "CCSD(T)": "On BHandHLYP's determinant of the same state, in x2c-QZVPPall with diffuse s to f functions (on H, x2c-TZVPPall with diffuse s and p). The empty orbitals are cut to the natural ones with fillings over about 10⁻⁴, and MP2 adds the rest. The valence is correlated, with the outer core of groups 1 to 12 and the filled d shell of groups 13 and 14. It isn't extrapolated to a complete basis.", "shared_terms": "Every method's value includes the same spin–orbit shift, from two-component X2C with Boettger's screening, in a split-valence basis, with 30% exact and 70% non-collinear Slater exchange, whose spin part is scaled where a transition metal's spin would otherwise change. In tests that scaling itself lowered a state by up to 0.14 eV (2% of an ionisation energy), and which states had it isn't recorded. The shift can also miss much of a degenerate level's lowering, which matters most in small radicals of heavy metals. Adiabatic values and thresholds are for 0 K, with the same unscaled zero-point energies. Vertical ones have none. An affinity is positive where the anion lies below the neutral.", "neutrals_whose_search_was_refined_in_PBE0-D3(BJ)_in_dft": ["CH3", "SiHMe2"]}, "checks_against_measurements": ["On 58 measured vertical ionisation energies of main-group molecules (all closed-shell, and mostly halides, hydrides and organics), ωB97M-V is off by a mean of 0.14 eV (1.3%), which passes the limit of 3% that was set beforehand, as do its trends. Its mean signed error is -0.7%, and its largest is 0.64 eV. Its differences between related molecules are 8% off, and 123 of the 123 that are clearly not zero have the right sign. The other methods' mean errors are PBE0-D3(BJ) 2.6% on 58, r²SCAN-D4 3.9% on 58, B2GP-PLYP-D3(BJ) 1.5% on 58, CCSD(T) 0.8% on 57.", "On 34 measured adiabatic ionisation energies of main-group molecules (mostly small hydrides, halides and alkyls, and none of Ga, In, Sn or Zn), ωB97M-V is off by a mean of 0.16 eV (1.6%), which passes the limit of 3% that was set beforehand, as do its trends. Its mean signed error is -1.5%, and its largest is 0.49 eV. Its differences between related molecules are 6% off, and 62 of the 63 that are clearly not zero have the right sign. The other methods' mean errors are PBE0-D3(BJ) 2.0% on 52, r²SCAN-D4 2.6% on 52, B2GP-PLYP-D3(BJ) 1.4% on 52, CCSD(T) 0.7% on 52. Cases that ωB97M-V was probably fitted to don't count for it.", "On 16 measured thresholds of dissociative ionisation (of halomethanes, three hydrides and three carbonyls), ωB97M-V is off by a mean of 0.25 eV (2.1%), which passes the limit of 3% that was set beforehand, as do its trends. It had no case like this one, so this counts as unchecked.", "Vertical affinities and the other thresholds have no check of their own."], "check_of_the_search": "120 of these molecules, of up to 25 atoms, were drawn at random and calculated again from other starts, with twice the search. Of 63 main-group ones, 59 kept their ionisation energies and adiabatic affinity within 0.05 eV (about 0.5% of an ionisation energy), and in 1 a value changed by over 0.2 eV or only one search found the ion. Of 57 with a transition metal, 54 kept their ionisation energies and adiabatic affinity within 0.05 eV (about 0.5% of an ionisation energy), and in none a value changed by over 0.2 eV or only one search found the ion.", "check_in_a_second_code": "Psi4 1.11 repeated ωB97M-V's single points for 56 small molecules drawn at random, from its own first guess and with no search for the electronic state. Of 99 adiabatic ionisation energies and affinities, 88 agree within 0.02 eV (about 0.2% of an ionisation energy, or 1% of an affinity), and 9 differ by over 0.1 eV. In 8 of those Psi4's total energies are the higher, as they would be if it stopped in a higher state. The median difference is 0.3 meV. ", "ionisation": {"vertical_ionisation_energy": {"eV": {"ωB97M-V": 10.12, "PBE0-D3(BJ)": 9.67, "r²SCAN-D4": 9.39, "B2GP-PLYP-D3(BJ)": 10.12, "CCSD(T)": 10.33}, "agreement": "They agree on its sign, and span 0.94 eV (9% of ωB97M-V's).", "of_which_eV": {"spin–orbit": 0.0}}, "adiabatic_ionisation_energy": {"eV": {"ωB97M-V": 9.39, "PBE0-D3(BJ)": 9.22, "r²SCAN-D4": 9.09, "B2GP-PLYP-D3(BJ)": 9.35, "CCSD(T)": 9.48}, "agreement": "They agree on its sign, and span 0.39 eV (4% of ωB97M-V's).", "of_which_eV": {"zero-point": -0.08, "spin–orbit": 0.0}}, "the_ion's_relaxation_from_the_neutral's_structure_in_ωB97M-V_eV": -0.66, "the_orbital_that_is_emptied_in_ωB97M-V": {"percent_on": {"C 2p": 37, "O 2p": 34, "H 1s": 17, "Si 3p": 5}, "rms_radius_Å": 2.3, "without_that_electron_it_is_a": "doublet"}}, "attachment": {"notes": ["At the neutral's structure, TMDSO⁻ isn't bound in these calculations, so no vertical affinity is given.", "No form of TMDSO⁻ was found that holds its electron and lies less than 1 eV above TMDSO, in ωB97X-D3(BJ) and without zero-point energy."]}, "breaking": {"a_threshold_is": "The least energy that an electron has to bring, for two parts at rest in their lowest forms. An ion can appear later than that, since no barrier or rate of breaking is calculated, and attachment happens only at the molecule's resonances, which aren't calculated either. A negative threshold means that the step gives out energy. To break a bond into neutrals or an ion pair, an electron usually has to excite the molecule first, which can take several eV more than the energy given. Only the breaks that are listed were calculated, and another, such as one within a ligand or the loss of H2 or HX, may need less.", "breaks": [{"parts": [{"species": "(CH3)2SiHOSi(CH3)2", "spins": {"(CH3)2SiHOSi(CH3)2": "doublet", "(CH3)2SiHOSi(CH3)2⁺": "singlet", "(CH3)2SiHOSi(CH3)2⁻": "singlet"}, "in_ωB97M-V_eV": {"adiabatic ionisation energy": 5.69, "adiabatic electron affinity": 1.17}}, {"species": "H", "name": "hydrogen atom", "spins": {"H": "doublet", "H⁺": "singlet", "H⁻": "singlet"}, "in_ωB97M-V_eV": {"adiabatic ionisation energy": 13.45, "adiabatic electron affinity": 0.76}}], "thresholds": [{"bond dissociation energy at 0 K": "TMDSO → (CH3)2SiHOSi(CH3)2 + H", "eV": {"ωB97M-V": 4.06, "PBE0-D3(BJ)": 3.8, "r²SCAN-D4": 3.81, "B2GP-PLYP-D3(BJ)": 3.93, "CCSD(T)": 4.03}, "agreement": "They agree on its sign, and span 0.26 eV (6% of ωB97M-V's).", "of_which_eV": {"zero-point": -0.25, "spin–orbit": 0.0}}, {"dissociative ionisation": "e⁻ + TMDSO → (CH3)2SiHOSi(CH3)2⁺ + H + 2 e⁻", "eV": {"ωB97M-V": 9.75, "PBE0-D3(BJ)": 9.67, "r²SCAN-D4": 9.75, "B2GP-PLYP-D3(BJ)": 9.72, "CCSD(T)": 9.9}, "agreement": "They agree on its sign, and span 0.23 eV (2% of ωB97M-V's).", "of_which_eV": {"zero-point": -0.24, "spin–orbit": 0.0}, "dissociation_energy_of_TMDSO⁺_into_these_in_ωB97M-V_eV": 0.36}, {"dissociative ionisation": "e⁻ + TMDSO → (CH3)2SiHOSi(CH3)2 + H⁺ + 2 e⁻", "eV": {"ωB97M-V": 17.52, "PBE0-D3(BJ)": 17.44, "r²SCAN-D4": 17.42, "B2GP-PLYP-D3(BJ)": 17.5, "CCSD(T)": 17.63}, "agreement": "They agree on its sign, and span 0.21 eV (1% of ωB97M-V's).", "of_which_eV": {"zero-point": -0.25, "spin–orbit": 0.0}, "dissociation_energy_of_TMDSO⁺_into_these_in_ωB97M-V_eV": 8.13}, {"dissociative attachment": "e⁻ + TMDSO → (CH3)2SiHOSi(CH3)2⁻ + H", "eV": {"ωB97M-V": 2.89, "PBE0-D3(BJ)": 2.86, "r²SCAN-D4": 2.91, "B2GP-PLYP-D3(BJ)": 2.93, "CCSD(T)": 2.89}, "agreement": "They agree on its sign, and span 0.07 eV (2% of ωB97M-V's).", "of_which_eV": {"zero-point": -0.32, "spin–orbit": 0.0}}, {"dissociative attachment": "e⁻ + TMDSO → (CH3)2SiHOSi(CH3)2 + H⁻", "eV": {"ωB97M-V": 3.3, "PBE0-D3(BJ)": 3.22, "r²SCAN-D4": 3.14, "B2GP-PLYP-D3(BJ)": 3.42, "CCSD(T)": 3.31}, "agreement": "They agree on its sign, and span 0.28 eV (8% of ωB97M-V's).", "of_which_eV": {"zero-point": -0.25, "spin–orbit": 0.0}}, {"ion pair": "e⁻ + TMDSO → (CH3)2SiHOSi(CH3)2⁺ + H⁻ + e⁻", "eV": {"ωB97M-V": 8.99, "PBE0-D3(BJ)": 9.09, "r²SCAN-D4": 9.07, "B2GP-PLYP-D3(BJ)": 9.21, "CCSD(T)": 9.18}, "agreement": "They agree on its sign, and span 0.22 eV (2% of ωB97M-V's).", "of_which_eV": {"zero-point": -0.24, "spin–orbit": 0.0}}]}, {"parts": [{"species": "CH3SiHOSiH(CH3)2", "spins": {"CH3SiHOSiH(CH3)2": "doublet", "CH3SiHOSiH(CH3)2⁺": "singlet", "CH3SiHOSiH(CH3)2⁻": "singlet"}, "in_ωB97M-V_eV": {"adiabatic ionisation energy, to CH3SiHOSiH(CH3)2⁺ (rearranged)": 6.04, "adiabatic electron affinity": 1.25}, "notes": ["CH3SiHOSiH(CH3)2⁺ has 1 new Si–Si contact at a bonding distance (2.43 Å).", "In ωB97M-V a singlet form of CH3SiHOSiH(CH3)2⁺ with the neutral's bonds lies 0.10 eV higher at 0 K, and gives an ionisation energy of 6.14 eV."]}, {"species": "CH3", "name": "methyl radical", "spins": {"CH3": "doublet", "CH3⁺": "singlet", "CH3⁻": "singlet"}, "in_ωB97M-V_eV": {"adiabatic ionisation energy": 9.74, "adiabatic electron affinity": 0.05}}], "thresholds": [{"bond dissociation energy at 0 K": "TMDSO → CH3SiHOSiH(CH3)2 + CH3", "eV": {"ωB97M-V": 4.04, "PBE0-D3(BJ)": 3.82, "r²SCAN-D4": 3.65, "B2GP-PLYP-D3(BJ)": 3.87, "CCSD(T)": 3.97}, "agreement": "They agree on its sign, and span 0.39 eV (10% of ωB97M-V's).", "of_which_eV": {"zero-point": -0.23, "spin–orbit": 0.0}}, {"dissociative ionisation": "e⁻ + TMDSO → CH3SiHOSiH(CH3)2⁺ (rearranged) + CH3 + 2 e⁻", "eV": {"ωB97M-V": 10.08, "PBE0-D3(BJ)": 9.95, "r²SCAN-D4": 9.85, "B2GP-PLYP-D3(BJ)": 10.06, "CCSD(T)": 10.18}, "agreement": "They agree on its sign, and span 0.33 eV (3% of ωB97M-V's).", "of_which_eV": {"zero-point": -0.19, "spin–orbit": 0.0}, "dissociation_energy_of_TMDSO⁺_into_these_in_ωB97M-V_eV": 0.69}, {"dissociative ionisation": "e⁻ + TMDSO → CH3SiHOSiH(CH3)2 + CH3⁺ + 2 e⁻", "eV": {"ωB97M-V": 13.77, "PBE0-D3(BJ)": 13.81, "r²SCAN-D4": 13.8, "B2GP-PLYP-D3(BJ)": 13.65, "CCSD(T)": 13.78}, "agreement": "They agree on its sign, and span 0.16 eV (1% of ωB97M-V's).", "of_which_eV": {"zero-point": -0.19, "spin–orbit": 0.0}, "dissociation_energy_of_TMDSO⁺_into_these_in_ωB97M-V_eV": 4.39}, {"dissociative attachment": "e⁻ + TMDSO → CH3SiHOSiH(CH3)2⁻ + CH3", "eV": {"ωB97M-V": 2.79, "PBE0-D3(BJ)": 2.79, "r²SCAN-D4": 2.66, "B2GP-PLYP-D3(BJ)": 2.83, "CCSD(T)": 2.77}, "agreement": "They agree on its sign, and span 0.17 eV (6% of ωB97M-V's).", "of_which_eV": {"zero-point": -0.29, "spin–orbit": 0.0}}, {"dissociative attachment": "e⁻ + TMDSO → CH3SiHOSiH(CH3)2 + CH3⁻", "eV": {"ωB97M-V": 3.99, "PBE0-D3(BJ)": 3.89, "r²SCAN-D4": 3.78, "B2GP-PLYP-D3(BJ)": 3.92, "CCSD(T)": 3.91}, "agreement": "They agree on its sign, and span 0.21 eV (5% of ωB97M-V's).", "of_which_eV": {"zero-point": -0.26, "spin–orbit": 0.0}}, {"ion pair": "e⁻ + TMDSO → CH3SiHOSiH(CH3)2⁺ (rearranged) + CH3⁻ + e⁻", "eV": {"ωB97M-V": 10.02, "PBE0-D3(BJ)": 10.02, "r²SCAN-D4": 9.98, "B2GP-PLYP-D3(BJ)": 10.11, "CCSD(T)": 10.13}, "agreement": "They agree on its sign, and span 0.15 eV (1% of ωB97M-V's).", "of_which_eV": {"zero-point": -0.22, "spin–orbit": 0.0}}]}, {"parts": [{"species": "CH3SiH(O)CH3", "spins": {"CH3SiH(O)CH3": "doublet", "CH3SiH(O)CH3⁺": "singlet", "CH3SiH(O)CH3⁻": "singlet"}, "in_ωB97M-V_eV": {"adiabatic ionisation energy, to CH3SiH(O)CH3⁺ (rearranged)": 5.09, "adiabatic electron affinity": 2.98}, "notes": ["CH3SiH(O)CH3⁺ has 1 stretched or broken Si–H bond (2.30 Å) and 1 new O–H contact at a bonding distance (0.96 Å).", "In the search's def2-SVP, the lowest form with the neutral's bonds is a singlet 5.1 eV higher, which may not be a minimum."]}, {"species": "SiHMe2", "name": "hydridodimethylsilicon", "spins": {"SiHMe2": "doublet", "SiHMe2⁺": "singlet", "SiHMe2⁻": "singlet"}, "in_ωB97M-V_eV": {"adiabatic ionisation energy": 6.56, "adiabatic electron affinity": 1.0}}], "thresholds": [{"bond dissociation energy at 0 K": "TMDSO → CH3SiH(O)CH3 + SiHMe2", "eV": {"ωB97M-V": 5.78, "PBE0-D3(BJ)": 5.48, "r²SCAN-D4": 5.43, "B2GP-PLYP-D3(BJ)": 5.79, "CCSD(T)": 5.85}, "agreement": "They agree on its sign, and span 0.42 eV (7% of ωB97M-V's).", "of_which_eV": {"zero-point": -0.15, "spin–orbit": 0.0}}, {"dissociative ionisation": "e⁻ + TMDSO → CH3SiH(O)CH3⁺ (rearranged) + SiHMe2 + 2 e⁻", "eV": {"ωB97M-V": 10.87, "PBE0-D3(BJ)": 10.66, "r²SCAN-D4": 10.71, "B2GP-PLYP-D3(BJ)": 10.87, "CCSD(T)": 11.0}, "agreement": "They agree on its sign, and span 0.34 eV (3% of ωB97M-V's).", "of_which_eV": {"zero-point": -0.05, "spin–orbit": 0.0}, "dissociation_energy_of_TMDSO⁺_into_these_in_ωB97M-V_eV": 1.48}, {"dissociative ionisation": "e⁻ + TMDSO → CH3SiH(O)CH3 + SiHMe2⁺ + 2 e⁻", "eV": {"ωB97M-V": 12.35, "PBE0-D3(BJ)": 12.25, "r²SCAN-D4": 12.27, "B2GP-PLYP-D3(BJ)": 12.45, "CCSD(T)": 12.6}, "agreement": "They agree on its sign, and span 0.35 eV (3% of ωB97M-V's).", "of_which_eV": {"zero-point": -0.16, "spin–orbit": 0.0}, "dissociation_energy_of_TMDSO⁺_into_these_in_ωB97M-V_eV": 2.96}, {"dissociative attachment": "e⁻ + TMDSO → CH3SiH(O)CH3⁻ + SiHMe2", "eV": {"ωB97M-V": 2.8, "PBE0-D3(BJ)": 2.64, "r²SCAN-D4": 2.56, "B2GP-PLYP-D3(BJ)": 2.75, "CCSD(T)": 2.73}, "agreement": "They agree on its sign, and span 0.24 eV (9% of ωB97M-V's).", "of_which_eV": {"zero-point": -0.16, "spin–orbit": 0.0}}, {"dissociative attachment": "e⁻ + TMDSO → CH3SiH(O)CH3 + SiHMe2⁻", "eV": {"ωB97M-V": 4.78, "PBE0-D3(BJ)": 4.67, "r²SCAN-D4": 4.66, "B2GP-PLYP-D3(BJ)": 4.96, "CCSD(T)": 4.87}, "agreement": "They agree on its sign, and span 0.30 eV (6% of ωB97M-V's).", "of_which_eV": {"zero-point": -0.2, "spin–orbit": 0.0}}, {"ion pair": "e⁻ + TMDSO → CH3SiH(O)CH3⁻ + SiHMe2⁺ + e⁻", "eV": {"ωB97M-V": 9.37, "PBE0-D3(BJ)": 9.41, "r²SCAN-D4": 9.4, "B2GP-PLYP-D3(BJ)": 9.41, "CCSD(T)": 9.48}, "agreement": "They agree on its sign, and span 0.11 eV (1% of ωB97M-V's).", "of_which_eV": {"zero-point": -0.17, "spin–orbit": 0.0}}]}, {"parts": [{"species": "(CH3)2SiHOSiH(CH2)CH3", "spins": {"(CH3)2SiHOSiH(CH2)CH3": "doublet", "(CH3)2SiHOSiH(CH2)CH3⁺": "singlet", "(CH3)2SiHOSiH(CH2)CH3⁻": "singlet"}, "in_ωB97M-V_eV": {"adiabatic ionisation energy, to (CH3)2SiHOSiH(CH2)CH3⁺ (rearranged)": 5.43, "adiabatic electron affinity": 1.38}, "notes": ["(CH3)2SiHOSiH(CH2)CH3⁺ has 1 stretched or broken Si–H bond (2.41 Å) and 1 new C–H contact at a bonding distance (1.11 Å).", "In the search's def2-SVP, the lowest form with the neutral's bonds is a triplet 4.2 eV higher, which may not be a minimum."]}, {"species": "H", "name": "hydrogen atom", "spins": {"H": "doublet", "H⁺": "singlet", "H⁻": "singlet"}, "in_ωB97M-V_eV": {"adiabatic ionisation energy": 13.45, "adiabatic electron affinity": 0.76}}], "thresholds": [{"bond dissociation energy at 0 K": "TMDSO → (CH3)2SiHOSiH(CH2)CH3 + H", "eV": {"ωB97M-V": 4.32, "PBE0-D3(BJ)": 4.18, "r²SCAN-D4": 4.11, "B2GP-PLYP-D3(BJ)": 4.22, "CCSD(T)": 4.31}, "agreement": "They agree on its sign, and span 0.21 eV (5% of ωB97M-V's).", "of_which_eV": {"zero-point": -0.38, "spin–orbit": 0.0}}, {"dissociative ionisation": "e⁻ + TMDSO → (CH3)2SiHOSiH(CH2)CH3⁺ (rearranged) + H + 2 e⁻", "eV": {"ωB97M-V": 9.75, "PBE0-D3(BJ)": 9.67, "r²SCAN-D4": 9.75, "B2GP-PLYP-D3(BJ)": 9.72, "CCSD(T)": 9.9}, "agreement": "They agree on its sign, and span 0.23 eV (2% of ωB97M-V's).", "of_which_eV": {"zero-point": -0.24, "spin–orbit": 0.0}, "dissociation_energy_of_TMDSO⁺_into_these_in_ωB97M-V_eV": 0.36}, {"dissociative ionisation": "e⁻ + TMDSO → (CH3)2SiHOSiH(CH2)CH3 + H⁺ + 2 e⁻", "eV": {"ωB97M-V": 17.77, "PBE0-D3(BJ)": 17.82, "r²SCAN-D4": 17.72, "B2GP-PLYP-D3(BJ)": 17.8, "CCSD(T)": 17.91}, "agreement": "They agree on its sign, and span 0.19 eV (1% of ωB97M-V's).", "of_which_eV": {"zero-point": -0.38, "spin–orbit": 0.0}, "dissociation_energy_of_TMDSO⁺_into_these_in_ωB97M-V_eV": 8.38}, {"dissociative attachment": "e⁻ + TMDSO → (CH3)2SiHOSiH(CH2)CH3⁻ + H", "eV": {"ωB97M-V": 2.94, "PBE0-D3(BJ)": 2.94, "r²SCAN-D4": 2.92, "B2GP-PLYP-D3(BJ)": 2.97, "CCSD(T)": 2.93}, "agreement": "They agree on its sign, and span 0.05 eV (2% of ωB97M-V's).", "of_which_eV": {"zero-point": -0.41, "spin–orbit": 0.0}}, {"dissociative attachment": "e⁻ + TMDSO → (CH3)2SiHOSiH(CH2)CH3 + H⁻", "eV": {"ωB97M-V": 3.56, "PBE0-D3(BJ)": 3.6, "r²SCAN-D4": 3.43, "B2GP-PLYP-D3(BJ)": 3.72, "CCSD(T)": 3.59}, "agreement": "They agree on its sign, and span 0.29 eV (8% of ωB97M-V's).", "of_which_eV": {"zero-point": -0.38, "spin–orbit": 0.0}}, {"ion pair": "e⁻ + TMDSO → (CH3)2SiHOSiH(CH2)CH3⁺ (rearranged) + H⁻ + e⁻", "eV": {"ωB97M-V": 8.99, "PBE0-D3(BJ)": 9.09, "r²SCAN-D4": 9.07, "B2GP-PLYP-D3(BJ)": 9.21, "CCSD(T)": 9.18}, "agreement": "They agree on its sign, and span 0.22 eV (2% of ωB97M-V's).", "of_which_eV": {"zero-point": -0.24, "spin–orbit": 0.0}}]}], "notes": ["In ωB97M-V the lowest dissociative ionisation here is e⁻ + TMDSO → (CH3)2SiHOSi(CH3)2⁺ + H + 2 e⁻, at 9.75 eV. It's the lowest in the other methods too.", "In ωB97M-V the lowest dissociative attachment here is e⁻ + TMDSO → CH3SiHOSiH(CH3)2⁻ + CH3, at 2.79 eV. Another is lower in PBE0-D3(BJ), r²SCAN-D4, B2GP-PLYP-D3(BJ) and CCSD(T)."]}, "structures": [{"species": "TMDSO", "spin": "singlet", "starts_relaxed": {"by the learned potential": 32, "by DFT": 3}, "in_ωB97X-D3(BJ)": {"parts": [{"part": "CH3", "count": 1, "distances_Å": {"C–H": [1.101, 1.102, 1.102]}, "Hirshfeld_charge_e": -0.08}, {"part": "SiH", "count": 1, "distances_Å": {"C–Si": 1.865, "Si–H": 1.494}, "Hirshfeld_charge_e": 0.33}, {"part": "CH3", "count": 3, "distances_Å": {"Si–C": 1.86, "C–H": [1.101, 1.102, 1.102]}, "Hirshfeld_charge_e": -0.07}, {"part": "O", "count": 1, "distances_Å": {"Si–O": [1.645, 1.645]}, "Hirshfeld_charge_e": -0.36}, {"part": "SiH", "count": 1, "distances_Å": {"Si–H": 1.492}, "Hirshfeld_charge_e": 0.34}], "zero_point_energy_eV": 4.659, "atoms_Å": "C 0.000 0.000 0.000; Si 0.019 -0.797 1.686; C 1.419 -2.013 1.834; O -1.395 -1.597 1.943; Si -2.914 -1.205 2.439; C -3.454 0.394 1.641; C -4.055 -2.603 1.986; H -0.825 0.724 -0.090; H 0.944 0.536 -0.189; H -0.125 -0.760 -0.789; H 0.160 0.268 2.724; H 1.321 -2.811 1.081; H 2.389 -1.514 1.679; H 1.432 -2.484 2.830; H -2.900 -1.026 3.920; H -3.483 0.297 0.544; H -2.766 1.217 1.895; H -4.461 0.680 1.985; H -5.081 -2.397 2.331; H -4.082 -2.746 0.894; H -3.723 -3.548 2.446"}}, {"species": "TMDSO⁺", "spin": "doublet", "⟨S²⟩_in_ωB97M-V": 0.75, "starts_relaxed": {"by the learned potential": 50, "by DFT": 3}, "in_ωB97X-D3(BJ)": {"parts": [{"part": "CH3", "count": 1, "distances_Å": {"C–H": [1.101, 1.101, 1.102]}, "Hirshfeld_charge_e": -0.02, "Hirshfeld_spin": 0.0}, {"part": "SiH", "count": 1, "distances_Å": {"C–Si": 1.845, "Si–H": 1.489}, "Hirshfeld_charge_e": 0.39, "Hirshfeld_spin": 0.01}, {"part": "CH3", "count": 1, "distances_Å": {"Si–C": 1.846, "C–H": [1.101, 1.101, 1.102]}, "Hirshfeld_charge_e": -0.01, "Hirshfeld_spin": 0.01}, {"part": "O", "count": 1, "distances_Å": {"Si–O": [1.58, 1.718]}, "Hirshfeld_charge_e": -0.31, "Hirshfeld_spin": 0.1}, {"part": "SiH", "count": 1, "distances_Å": {"Si–H": 1.479}, "Hirshfeld_charge_e": 0.55, "Hirshfeld_spin": 0.19}, {"part": "CH3", "count": 1, "distances_Å": {"Si–C": 2.186, "C–H": [1.097, 1.097, 1.098]}, "Hirshfeld_charge_e": 0.32, "Hirshfeld_spin": 0.65}, {"part": "CH3", "count": 1, "distances_Å": {"Si–C": 1.829, "C–H": [1.1, 1.1, 1.105]}, "Hirshfeld_charge_e": 0.08, "Hirshfeld_spin": 0.05}], "zero_point_energy_eV": 4.578, "atoms_Å": "C 0.000 0.000 0.000; Si -0.288 -0.571 1.730; C 0.900 -1.844 2.342; O -1.846 -1.294 1.751; Si -3.124 -1.391 2.676; C -4.003 0.568 2.265; C -4.449 -2.540 2.157; H -0.768 0.715 -0.332; H 0.979 0.502 -0.070; H 0.008 -0.852 -0.697; H -0.434 0.566 2.681; H 0.916 -2.721 1.676; H 1.917 -1.421 2.366; H 0.654 -2.181 3.361; H -2.898 -1.140 4.115; H -4.180 0.467 1.188; H -3.174 1.212 2.585; H -4.869 0.487 2.935; H -5.373 -2.371 2.729; H -4.655 -2.462 1.079; H -4.098 -3.567 2.366"}}], "run_times": ["search over shapes, conformers and spins, with the learned potential OrbMol-v2, 5 runs (11 to 21 atoms): 25 to 58 s each on 4 vCPUs (AMD EPYC).", "ωB97X-D3(BJ) relaxations of a neutral species, with its vibrations, and its single points in four functionals and with spin–orbit coupling, and its ions at that structure, its Hartree–Fock orbitals and its dipole in small fields, in PySCF, 4 runs (17 to 21 atoms): 945 to 1,242 s each on 8 vCPUs (AMD EPYC).", "CCSD(T) in a quadruple-zeta basis, in PySCF, 21 runs (17 to 21 atoms): 264 to 6,275 s each on 16 vCPUs (AMD EPYC, Intel Xeon).", "search over the ions' shapes, conformers and spins, with the learned potential OrbMol-v2, 7 runs (4 to 21 atoms): 24 to 423 s each on 4 vCPUs (AMD EPYC).", "ωB97X-D3(BJ) relaxations of a cation, with its vibrations, and its single points in four functionals and with spin–orbit coupling, in PySCF, 4 runs (17 to 21 atoms): 435 to 1,404 s each on 8 vCPUs (AMD EPYC, Intel Xeon).", "ωB97X-D3(BJ) relaxations of an anion, in PySCF (21 atoms): 679 s on 8 vCPUs (AMD EPYC).", "ωB97X-D3(BJ) relaxations of an anion, with its vibrations, and its single points in four functionals and with spin–orbit coupling, in PySCF, 3 runs (17 to 20 atoms): 590 to 976 s each on 8 vCPUs (AMD EPYC).", "ωB97X-D3(BJ) relaxations of a neutral species, with its vibrations, and its single points in four functionals and with spin–orbit coupling, and its ions at that structure, its Hartree–Fock orbitals and its dipole in small fields, in PySCF, 4 runs (1 to 11 atoms): 6 to 564 s each on 4 vCPUs (AMD EPYC).", "CCSD(T) in a quadruple-zeta basis, in PySCF, 9 runs (1 to 10 atoms): 4 to 206 s each on 4 vCPUs (AMD EPYC).", "ωB97X-D3(BJ) relaxations of a cation, with its vibrations, and its single points in four functionals and with spin–orbit coupling, in PySCF, 5 runs (1 to 17 atoms): 4 to 557 s each on 4 vCPUs (AMD EPYC, Intel Xeon).", "ωB97X-D3(BJ) relaxations of an anion, with its vibrations, and its single points in four functionals and with spin–orbit coupling, in PySCF, 4 runs (1 to 11 atoms): 4 to 486 s each on 4 vCPUs (AMD EPYC).", "CCSD(T) in a quadruple-zeta basis, in PySCF, 3 runs (11 atoms): 63 to 591 s each on 8 vCPUs (AMD EPYC)."]}